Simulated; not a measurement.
{"formula": "Ti2WO6", "space_group": "C2/m", "property": "band gap", "method": {"name": "HSE06, without phonons or spin–orbit coupling", "program": "dft", "known_error": "In our one test on a magnet of a 4d or 5d metal HSE06's gap was about 2 eV wider than the measured one, and in 44 magnetic insulators of 3d metals it missed by 0.7 eV on average."}, "notes": ["Those differ slightly, which adds to the error of any difference between the runs, and can by itself fail a check.", "Spin–orbit coupling, which is left out, may change this gap.", "An atomic sphere holds only a third to three quarters of a 4d or 5d ion's spin.", "Coordinates of k are in the reciprocal axes of the conventional cell.", "The remaining notes are on the crystal's structure and ground state.", "The gap in r²SCAN+U may be too narrow, but a U on Mo or W can also open a gap in a crystal that is really a metal.", "The magnetic orders were compared without spin–orbit coupling, which is strong on W, and can change which is lowest.", "r²SCAN+U can choose the wrong magnetic order, or give one to a crystal that really has none.", "With a U, an order of the d orbitals can distort a crystal far more than it really does."], "caution": "Some of these results are doubtful; see the notes after them.", "structure": {"cell": {"a": 5.029, "b": 8.639, "c": 4.423, "beta": 90.74}, "sites": [["Ti", "4g", 0, 0.3354, 0], ["W", "2c", 0, 0, 0.5], ["O", "4i", 0.3442, 0, 0.2352], ["O", "8j", 0.166, 0.1675, 0.7626]], "relaxed_in": "r²SCAN+U (U = 1.4 eV on Ti and 3 eV on W)", "starting_structure": "a calculated one from the Alexandria database"}, "values": {"band_gap_eV": 0.21, "gap_type": "direct", "valence_top_at": "zone-boundary point k = (0, 1, 0)", "conduction_bottom_at": "zone-boundary point k = (0, 1, 0)", "least_direct_gap_eV": 0.21, "band_gap_with_spin_orbit_eV": null, "sizes_of_the_largest_moments_within_atomic_spheres_μB": {"W": 0.89, "Ti": 0.11}}, "ground_state": {"method": "r²SCAN+U", "program": "dft", "energy_above_hull_meV_per_atom": 56, "band_gap_eV": 0.43, "band_gap_with_spin_orbit_eV": 0.55, "magnetic_order": "ferromagnetic"}, "notes_on_the_results": {"notes": ["Both edges belong to the majority spin.", "HSE06 can hold up moments and open a false gap in a compound of a 4d or 5d metal that is really a metal, as many ruthenates and molybdates are.", "HSE06 with spin–orbit coupling isn't set up here for magnets. The change that the coupling makes in r²SCAN+U would leave a gap of 0.32 eV, but what it does to this partly filled shell there needn't hold in HSE06.", "The remaining notes are on the crystal's structure and ground state.", "The crystal's structure is within 0.1 Å of space group P-31m.", "The crystal's relaxation began in space group P-31m with 9 atoms in the primitive cell, and didn't keep that symmetry.", "One compound that might be among its lowest competing phases, W₈O₂₁ (from the Materials Project, space group Pbam, with 116 atoms in its primitive cell), went uncalculated, so the energy above the hull may be too low.", "The gap depends on the magnetic order: on the k-points of the final runs in r²SCAN+U, an order with opposed spins at +1.7 meV per W has a gap about 0.5 eV wider than the given order's."]}, "run_times": {"this_property": ["HSE06 single point with band energies, 2 runs (9 atoms, 80 k-points, spin-polarised): 33 s (bands at 4 k-points) and 36 s (bands at 7 k-points) on 16 vCPUs (AMD EPYC).", "PBEsol+U single point, 2 runs (9 atoms, 36 k-points, spin-polarised): 6 s each on 4 vCPUs (AMD EPYC).", "PBEsol+U search for the lowest filling of the orbitals (9 atoms, 36 k-points, spin-polarised, light settings): 31 s on 4 vCPUs (AMD EPYC).", "HSE06 single point with band energies (9 atoms, 80 k-points, bands at 4 k-points, spin-polarised): 2.3 min on 16 vCPUs (Intel Xeon).", "Together these used 59 vCPU-minutes."]}}